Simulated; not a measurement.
{"formula": "Cu2ZnSiSeS3", "space_group": "Cm", "property": "refractive index and optical absorption", "method": {"name": "r²SCAN by independent particles, moved to HSE06's gap, without excitons, local fields, phonons or spin–orbit coupling", "program": "dft", "known_error": "In our tests on 54 crystals with direct gaps over 1.2 eV, it missed the refractive index measured below the gap by 3% on average, while Abbe numbers were about a quarter too high, and absorption near the edge was often only half the measured."}, "notes": ["The onsets share the error of HSE06's gap. In our tests on 80 compounds of Cu or Ag, HSE06 missed the measured gap by 0.35 eV on average, and was usually too narrow.", "The remaining notes are on the crystal's structure and ground state.", "r²SCAN puts Cu's and Ag's filled d levels too high, so such a compound's gap is typically 0.6 to 1.1 eV too narrow, and can close."], "structure": {"cell": {"a": 7.52, "b": 7.456, "c": 6.494, "beta": 124.99}, "sites": [["Cu", "4b", 0, 0.2341, 0], ["Zn", "2a", 0.4942, 0, 0.4802], ["Si", "2a", 0.9834, 0, 0.4814], ["Se", "2a", 0.3543, 0, 0.7406], ["S", "2a", 0.8759, 0, 0.7255], ["S", "4b", 0.3677, 0.2673, 0.2394]], "relaxed_in": "r²SCAN", "starting_structure": "a calculated one from the Open Quantum Materials Database"}, "values": {"refractive_index_at_long_wavelengths": 2.56, "electronic_permittivity": 6.53, "refractive_index_at_589_nm": 2.73, "refractive_index_at_589_nm_by_polarisation": {"along b": 2.69, "at 15° from a": 2.72, "at 50° from c": 2.79}, "birefringence_at_long_wavelengths": 0.092, "birefringence_at_589_nm": 0.104, "abbe_number": null, "onset_of_direct_absorption_at_1_per_μm_eV": 2.38, "onset_above_band_gap_eV": 0.1, "onset_of_direct_absorption_at_10_per_μm_eV": 3.41, "direct_absorption_at_589_nm_per_μm": 0, "efficiency_of_an_ideal_solar_cell_0.5_μm_thick_by_direct_absorption_percent": 13.5}, "ground_state": {"method": "r²SCAN", "program": "dft", "energy_above_hull_meV_per_atom": 10, "magnetic_order": "none"}, "notes_on_the_results": {"notes": ["Every transition is moved up by 0.83 eV, which makes the least direct gap 2.28 eV, as in HSE06. That is also its band gap.", "The transition across r²SCAN's least direct gap, at Γ, is allowed: its Kane energy 2|p|²/m is 2.0 eV, as a mean over polarisations. That is summed over the 2 transitions within about 0.03 eV of the lowest.", "Some polarisation reaches 1 per μm at 2.32 eV, and at 2.74 eV all of them do, a spread of 0.42 eV.", "Up to 9 eV, the mean ε₂, smoothed, has peaks of 9.5 at 5.0 eV and 9.2 at 7.6 eV.", "The mean index rises by 0.1575 from 656 to 486 nm, for an Abbe number of 11.0, which doesn't count, since the crystal absorbs at or near those wavelengths.", "Sunlight (AM1.5G) offers 9.3 mA/cm² above the band gap of 2.28 eV, of which a film 500 nm thick on a mirror, with no reflection at its front, absorbs 7.4. With only the radiative loss of a perfect absorber with that gap, a film's efficiency would be 13.5%."]}, "run_times": {"this_property": ["HSE06 single point with band energies (8 atoms, 100 k-points, bands at 3 k-points): 66 s on 16 vCPUs (AMD EPYC).", "r²SCAN single point with independent-particle optics, 2 runs (8 atoms, 120 k-points): 10 s (1 k-point for the optics, 12 empty bands) and 3.0 min (30 empty bands) on 4 vCPUs (AMD EPYC).", "Together these used 30 vCPU-minutes."]}}